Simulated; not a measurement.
{"formula": "LiLaGe2", "space_group": "Pnma", "property": "Bader charges", "method": {"name": "r²SCAN, with Bader's analysis of the density", "program": "our DFT code", "known_error": "In our tests on over 100 crystals, our DFT code's and VASP's mean charges of an element differed by 0.01 e in the median, and by about 0.3 e at most, in perchlorates, where our DFT code's match a calculation with all the electrons."}, "notes": ["Sites are numbered by element in the order of the structure's list, and are given only where an element's atoms differ by 0.05 e or more.", "A Bader charge is not an oxidation state: in a salt it's usually smaller, and in an alloy it also counts how the atoms share the space.", "Our own script averages the atoms' charges, and gives any maximum of the density on a bond between two like atoms of a non-metal or metalloid to those atoms.", "Electrons between the atoms, as in an electride, count as an atom's unless the density has a maximum there."], "caution": "The crystal's structure or ground state is in some doubt; see the notes after the results.", "structure": {"cell": {"a": 7.907, "b": 4.012, "c": 10.915}, "sites": [["Li", "4c", 0.0064, 0.25, 0.1113], ["La", "4c", 0.3613, 0.25, 0.8662], ["Ge", "4c", 0.282, 0.25, 0.5706], ["Ge", "4c", 0.3394, 0.25, 0.1815]], "relaxed_in": "r²SCAN", "starting_structure": "a measured one from the Crystallography Open Database"}, "values": {"mean_charges_e": {"Li": 0.85, "La": 1.45, "Ge": -1.15}, "charges_of_unlike_sites_e": {"Ge1": -1.2, "Ge2": -1.09}, "mean_basin_volumes_Å3": {"Li": 3.6, "La": 24.0, "Ge": 29.5}}, "ground_state": {"method": "r²SCAN", "program": "our DFT code", "energy_above_hull_meV_per_atom": 0, "magnetic_order": "none"}, "notes_on_the_results": {"notes": ["The remaining notes are on the crystal's structure and ground state.", "Learned potentials relaxed some other structures of this formula and put them higher, and DFT didn't calculate them, so one may still be lower."]}, "run_times": {"this_property": ["Our DFT code, r²SCAN single point with Bader charges (16 atoms, 270 k-points): 23 s on 16 vCPUs (AMD EPYC)."]}}